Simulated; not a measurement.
{"formula": "CaBi2", "space_group": "Cmcm", "property": "the elastic constants, and the bulk, shear and Young's moduli, in a hybrid", "method": {"name": "small strains in a hybrid, starting from the crystal as relaxed in PBE0", "program": "dft", "run_in": "PBE0", "as_run": ["The DFT code strained the relaxed crystal in PBE0. Its stresses are corrected for a coarse k-mesh by runs of r²SCAN. r²SCAN has next to no gap there, so a second coarse mesh checks that correction. With unscreened exchange a metal's shear constants may be further off."], "in_general": "The crystal is strained slightly along each independent direction, in the hybrid that relaxed it and its own magnetic order. Each cell's atoms are relaxed on a coarse k-mesh, and r²SCAN's change of stress on a fine one corrects for that, except in a magnetic or correlated insulator, or where a strain nearly closes r²SCAN's gap. The moduli are Hill's means at 0 K. The DFT code relaxes the crystal and each strained cell's atoms, and gives the stresses. Our own scripts combine them and fit the constants.", "caveats": ["Those differ slightly, which adds to the error of any difference between the runs, and can by itself fail a check."]}, "caution": "Some of these results are doubtful; see the notes after them.", "structure": {"cell": {"a": 4.768, "b": 17.18, "c": 4.536}, "sites": [["Ca", "4c", 0, 0.1018, 0.25], ["Bi", "4c", 0, 0.4367, 0.25], ["Bi", "4c", 0, 0.743, 0.25]], "relaxed_in": "PBE0", "starting_structure": "a measured one from the Crystallography Open Database"}, "values": {"bulk_modulus_in_GPa": 41, "shear_modulus_in_GPa": 16, "Young's_modulus_in_GPa": 43}, "notes_on_the_results": {"notes": ["The DFT code strained the relaxed crystal in PBE0. Its stresses are corrected for a coarse k-mesh by runs of r²SCAN. r²SCAN has next to no gap there, so a second coarse mesh checks that correction. With unscreened exchange a metal's shear constants may be further off.", "Elastic constants in GPa (atoms relaxed under strains of about 2%, x along a and y in the plane of a and b): C₁₁ = 72.1, C₁₂ = 19.4, C₁₃ = 39.2, C₂₂ = 57.9, C₂₃ = 29.0, C₃₃ = 65.8, C₄₄ = 23.4, C₅₅ = 20.4, C₆₆ = 8.3.", "A polycrystal, by Hill's mean: bulk modulus 40.6 GPa, shear modulus 16.3 GPa, Young's modulus 43.1 GPa, Poisson's ratio 0.32.", "A strain moves atoms by up to 0.18 Å, so a constant may depend on the strain's size.", "With 189 k-points on the coarse mesh in place of 100, the bulk and shear moduli are 41.2 and 17.2 GPa, and single strains' stiffnesses move by up to 21%.", "Held at PBE0's lattice and not its own, and with its atoms relaxed, r²SCAN gives a bulk modulus of 39.9 GPa and a shear modulus of 18.2 GPa."], "on_the_method": {"caveats": ["With 189 k-points on the coarse mesh in place of 100, the bulk and shear moduli are 41.2 and 17.2 GPa, and single strains' stiffnesses move by up to 21%."]}}, "run_times": {"this_calculation": ["r²SCAN relaxation in a fixed cell for the elastic constants, 7 runs (6 atoms, 2,940 k-points): from 50 s (4 steps) to 5.8 min (6 steps) on 16 vCPUs, summing to 18 min.", "PBE0 relaxation in a fixed cell for the elastic constants, 6 runs (6 atoms, 100 k-points): from 3.8 min (5 steps) to 8.5 min (11 steps) on 16 vCPUs (AMD EPYC), summing to 33 min.", "r²SCAN single point for the elastic constants, 12 runs (6 atoms): from 6 s (100 k-points) to 14 s (189 k-points) on 4 vCPUs (AMD EPYC), summing to 2.0 min.", "r²SCAN single point for the elastic constants, 6 runs (6 atoms, 2,940 k-points): 18 to 45 s each on 16 vCPUs, summing to 2.5 min.", "PBE0 single point for the elastic constants, 6 runs (6 atoms, 189 k-points): 2.4 to 7.0 min each on 16 vCPUs (AMD EPYC), summing to 28 min.", "Together these used 22 vCPU-hours."]}}